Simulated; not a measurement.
{"series": "recombinative desorption, as the reaction changes (crystal: Si; face: (001)-2×1; cover of the other sites: H; site: neighbouring atoms of two dimers in one row; a guest atom: with one As atom in the nearest like top site that isn't bonded to the site)", "what_changes": "the reaction", "about": "These values are gathered from the members' own records, and the series may have further members that aren't given here. A pair of members is compared in the methods that have both. The methods disagree on it if two put it in opposite orders, each by more than any stated margin, and it's otherwise too close to tell if one is within that margin. Signs are counted likewise. A percentage is null where the mean size is within the margin. Agreement between methods doesn't show that they're right.", "quantities": [{"quantity": "the barrier from the lowest earlier minimum on the surface to the saddle, in eV", "methods_and_checks": ["Plane-wave PAW DFT on slabs in the DFT code, with no zero-point terms. A learned potential proposed the structures, r²SCAN+rVV10 converged them, and any other method is a single point on those. This sort of step missed our check against measurements. Against 6 measured barriers to the desorption of H₂ from Si, Ge and diamond, and of HCl and HBr from Ge, with zero-point terms added and the lowest of our mechanisms for each, r²SCAN+rVV10 was off by 0.33 eV on average (15% of their mean size), and too high in 4. On the same structures the error was 0.34 eV (15%) in HSE06-D3(BJ), 0.43 eV (19%) in rev-vdW-DF2, 0.49 eV (21%) in RPBE. Of 8 differences over 0.3 eV between those cases, r²SCAN+rVV10 had the right sign in 8, and was off by 0.63 eV (39%) on average. Most of the references rest on desorption peaks with an assumed prefactor, and are uncertain by about 15%. The largest misses, on diamond, are each for one mechanism. RPBE has no dispersion term, so can put a state that dispersion binds, as it does a large adsorbed molecule, far too high. The methods' agreement is therefore also counted without it."], "members": [{"member": "Cl* + H* → HCl(g), at neighbouring atoms of two dimers in one row (Si–Cl and Si–H)", "r²SCAN+rVV10": 2.99, "HSE06-D3(BJ)": 2.96, "rev-vdW-DF2": 2.74, "RPBE": 2.7}, {"member": "H* + H* → H₂(g), at neighbouring atoms of two dimers in one row (Si–H and Si–H)", "r²SCAN+rVV10": 2.34, "HSE06-D3(BJ)": 2.32, "rev-vdW-DF2": 2.09, "RPBE": 2.13, "ωB97M-V": 2.85}], "agreement": {"margin": 0.03, "all methods but RPBE": {"on_each_member's_sign": {"agree": 2, "disagree": 0}, "on_each_pair's_order": {"agree": 1, "disagree": 0}}, "all methods": {"on_each_member's_sign": {"agree": 2, "disagree": 0}, "on_each_pair's_order": {"agree": 1, "disagree": 0}}, "HSE06-D3(BJ) against r²SCAN+rVV10": {"on_each_member's_sign": {"agree": 2, "disagree": 0}, "on_each_pair's_order": {"agree": 1, "disagree": 0}, "mean_difference": -0.025, "mean_absolute_difference_as_percent_of_the_mean_size": 0.9, "mean_absolute_difference_in_changes_between_members_as_percent_of_their_mean_size": 1.5}, "rev-vdW-DF2 against r²SCAN+rVV10": {"on_each_member's_sign": {"agree": 2, "disagree": 0}, "on_each_pair's_order": {"agree": 1, "disagree": 0}, "mean_difference": -0.25, "mean_absolute_difference_as_percent_of_the_mean_size": 9.4, "mean_absolute_difference_in_changes_between_members_as_percent_of_their_mean_size": 0.0}, "RPBE against r²SCAN+rVV10": {"on_each_member's_sign": {"agree": 2, "disagree": 0}, "on_each_pair's_order": {"agree": 1, "disagree": 0}, "mean_difference": -0.25, "mean_absolute_difference_as_percent_of_the_mean_size": 9.4, "mean_absolute_difference_in_changes_between_members_as_percent_of_their_mean_size": 12.3}}}, {"quantity": "the largest rise on the whole way from the reactants to the products, any desorption included, in eV", "methods_and_checks": ["Plane-wave PAW DFT on slabs in the DFT code, with no zero-point terms. A learned potential proposed the structures, r²SCAN+rVV10 converged them, and any other method is a single point on those. This sort of step missed our check against measurements. Against 6 measured barriers to the desorption of H₂ from Si, Ge and diamond, and of HCl and HBr from Ge, with zero-point terms added and the lowest of our mechanisms for each, r²SCAN+rVV10 was off by 0.33 eV on average (15% of their mean size), and too high in 4. On the same structures the error was 0.34 eV (15%) in HSE06-D3(BJ), 0.43 eV (19%) in rev-vdW-DF2, 0.49 eV (21%) in RPBE. Of 8 differences over 0.3 eV between those cases, r²SCAN+rVV10 had the right sign in 8, and was off by 0.63 eV (39%) on average. Most of the references rest on desorption peaks with an assumed prefactor, and are uncertain by about 15%. The largest misses, on diamond, are each for one mechanism. RPBE has no dispersion term, so can put a state that dispersion binds, as it does a large adsorbed molecule, far too high. The methods' agreement is therefore also counted without it."], "members": [{"member": "Cl* + H* → HCl(g), at neighbouring atoms of two dimers in one row (Si–Cl and Si–H)", "r²SCAN+rVV10": 3.15, "HSE06-D3(BJ)": 3.14, "rev-vdW-DF2": 3.09, "RPBE": 2.74}, {"member": "H* + H* → H₂(g), at neighbouring atoms of two dimers in one row (Si–H and Si–H)", "r²SCAN+rVV10": 2.34, "HSE06-D3(BJ)": 2.33, "rev-vdW-DF2": 2.24, "RPBE": 2.13, "ωB97M-V": 2.85}], "agreement": {"margin": 0.03, "all methods but RPBE": {"on_each_member's_sign": {"agree": 2, "disagree": 0}, "on_each_pair's_order": {"agree": 1, "disagree": 0}}, "all methods": {"on_each_member's_sign": {"agree": 2, "disagree": 0}, "on_each_pair's_order": {"agree": 1, "disagree": 0}}, "HSE06-D3(BJ) against r²SCAN+rVV10": {"on_each_member's_sign": {"agree": 2, "disagree": 0}, "on_each_pair's_order": {"agree": 1, "disagree": 0}, "mean_difference": -0.01, "mean_absolute_difference_as_percent_of_the_mean_size": 0.4, "mean_absolute_difference_in_changes_between_members_as_percent_of_their_mean_size": 0.0}, "rev-vdW-DF2 against r²SCAN+rVV10": {"on_each_member's_sign": {"agree": 2, "disagree": 0}, "on_each_pair's_order": {"agree": 1, "disagree": 0}, "mean_difference": -0.08, "mean_absolute_difference_as_percent_of_the_mean_size": 2.9, "mean_absolute_difference_in_changes_between_members_as_percent_of_their_mean_size": 4.9}, "RPBE against r²SCAN+rVV10": {"on_each_member's_sign": {"agree": 2, "disagree": 0}, "on_each_pair's_order": {"agree": 1, "disagree": 0}, "mean_difference": -0.31, "mean_absolute_difference_as_percent_of_the_mean_size": 11.3, "mean_absolute_difference_in_changes_between_members_as_percent_of_their_mean_size": 24.7}}}, {"quantity": "the reaction energy, in eV", "methods_and_checks": ["Plane-wave PAW DFT on slabs in the DFT code, with no zero-point terms. A learned potential proposed the structures, r²SCAN+rVV10 converged them, and any other method is a single point on those. This sort of step missed our check against measurements. Against 6 measured barriers to the desorption of H₂ from Si, Ge and diamond, and of HCl and HBr from Ge, with zero-point terms added and the lowest of our mechanisms for each, r²SCAN+rVV10 was off by 0.33 eV on average (15% of their mean size), and too high in 4. On the same structures the error was 0.34 eV (15%) in HSE06-D3(BJ), 0.43 eV (19%) in rev-vdW-DF2, 0.49 eV (21%) in RPBE. Of 8 differences over 0.3 eV between those cases, r²SCAN+rVV10 had the right sign in 8, and was off by 0.63 eV (39%) on average. Most of the references rest on desorption peaks with an assumed prefactor, and are uncertain by about 15%. The largest misses, on diamond, are each for one mechanism. RPBE has no dispersion term, so can put a state that dispersion binds, as it does a large adsorbed molecule, far too high. The methods' agreement is therefore also counted without it."], "members": [{"member": "Cl* + H* → HCl(g), at neighbouring atoms of two dimers in one row (Si–Cl and Si–H)", "r²SCAN+rVV10": 3.15, "HSE06-D3(BJ)": 3.14, "rev-vdW-DF2": 3.09, "RPBE": 2.74}, {"member": "H* + H* → H₂(g), at neighbouring atoms of two dimers in one row (Si–H and Si–H)", "r²SCAN+rVV10": 2.31, "HSE06-D3(BJ)": 2.33, "rev-vdW-DF2": 2.24, "RPBE": 2.09, "ωB97M-V": 2.71}], "agreement": {"margin": 0.03, "all methods but RPBE": {"on_each_member's_sign": {"agree": 2, "disagree": 0}, "on_each_pair's_order": {"agree": 1, "disagree": 0}}, "all methods": {"on_each_member's_sign": {"agree": 2, "disagree": 0}, "on_each_pair's_order": {"agree": 1, "disagree": 0}}, "HSE06-D3(BJ) against r²SCAN+rVV10": {"on_each_member's_sign": {"agree": 2, "disagree": 0}, "on_each_pair's_order": {"agree": 1, "disagree": 0}, "mean_difference": 0.005, "mean_absolute_difference_as_percent_of_the_mean_size": 0.5, "mean_absolute_difference_in_changes_between_members_as_percent_of_their_mean_size": 3.6}, "rev-vdW-DF2 against r²SCAN+rVV10": {"on_each_member's_sign": {"agree": 2, "disagree": 0}, "on_each_pair's_order": {"agree": 1, "disagree": 0}, "mean_difference": -0.065, "mean_absolute_difference_as_percent_of_the_mean_size": 2.4, "mean_absolute_difference_in_changes_between_members_as_percent_of_their_mean_size": 1.2}, "RPBE against r²SCAN+rVV10": {"on_each_member's_sign": {"agree": 2, "disagree": 0}, "on_each_pair's_order": {"agree": 1, "disagree": 0}, "mean_difference": -0.315, "mean_absolute_difference_as_percent_of_the_mean_size": 11.5, "mean_absolute_difference_in_changes_between_members_as_percent_of_their_mean_size": 22.6}}}]}